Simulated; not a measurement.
{"series": "F going under Rh(100)", "what_changes": "the coverage", "about": "These values are gathered from the members' own records, and the series may have further members that aren't given here. A pair of members is compared in the methods that have both. The methods disagree on it if two put it in opposite orders, each by more than any stated margin, and it's otherwise too close to tell if one is within that margin. Signs are counted likewise. A percentage is null where the mean size is within the margin. Agreement between methods doesn't show that they're right.", "quantities": [{"quantity": "the deep state's energy over that on the face, in eV", "methods_and_checks": ["Plane-wave PAW DFT in VASP 6.6.1, with its usual datasets at 450 eV. rev-vdW-DF2 made the structures, from the proposals of the learned potential PET-MAD. RPBE, BEEF-vdW and r²SCAN+rVV10 are single points on those, with all lengths scaled to each one's own lattice. The face is an ideal one, in a small cell with no other defect, and energies are electronic unless they say otherwise. The shallow zone is the first 2 to 3 Å under the face, and the deep one the next as many. The values are for one atom going under, while any others stay on the face. Our check against measurements, mostly quoted ones, had only lone atoms in pure metals, with no halogen and only two on a lattice site. It added the interstitials' zero-point energies. For the deepest H's energy against the enthalpy of solution in the bulk, in 14 cases (H), rev-vdW-DF2 was off by a mean 0.11 eV (24% of their mean size), and by 21% in the changes between them, which met our mark. The first figure is 42% in RPBE, 52% in BEEF-vdW and 23% in r²SCAN+rVV10. For the face's state against the deepest, beside the enthalpy of segregation, in 15 cases (C, S, Si and H), rev-vdW-DF2 was off by a mean 0.29 eV (23% of their mean size), and by 56% in the changes between them, which missed our mark. The first figure is 25% in RPBE, 25% in BEEF-vdW and 30% in r²SCAN+rVV10. Those on a lattice site were off by 0.70 eV (50%) and 0.75 eV (79%), against measurements that we had marked beforehand as weak. For the barriers against measured ones, most of which are of diffusion in the bulk and were set beside the inner hop's, in 15 cases (C, H, N and O), rev-vdW-DF2 was off by a mean 0.24 eV (18% of their mean size), and by 34% in the changes between them, which missed our mark. The first figure is 17% in RPBE, 19% in BEEF-vdW and 19% in r²SCAN+rVV10."], "members": [{"member": "1.7 on each nm²", "rev-vdW-DF2": 5.38, "RPBE": 5.28, "BEEF-vdW": 5.13, "r²SCAN+rVV10": 5.37}, {"member": "10.4 on each nm²", "note": "The shallow state isn't the lowest that was found. A structure with a further guest on another site lies 0.33 eV lower, in rev-vdW-DF2 on the structures' mesh, and such structures weren't sought for themselves. The top before the shallow state is mainly a motion of other atoms than the one that goes in, so its prefactors are rough. The top before the deep state is mainly a motion of other atoms than the one that goes in, so its prefactors are rough.", "rev-vdW-DF2": 4.7, "RPBE": 4.53, "BEEF-vdW": 4.39, "r²SCAN+rVV10": 4.69}], "agreement": {"margin": 0.05, "all methods": {"on_each_member's_sign": {"agree": 2, "disagree": 0}, "on_each_pair's_order": {"agree": 1, "disagree": 0}}, "RPBE against rev-vdW-DF2": {"on_each_member's_sign": {"agree": 2, "disagree": 0}, "on_each_pair's_order": {"agree": 1, "disagree": 0}, "mean_difference": -0.135, "mean_absolute_difference_as_percent_of_the_mean_size": 2.7, "mean_absolute_difference_in_changes_between_members_as_percent_of_their_mean_size": 10.3}, "BEEF-vdW against rev-vdW-DF2": {"on_each_member's_sign": {"agree": 2, "disagree": 0}, "on_each_pair's_order": {"agree": 1, "disagree": 0}, "mean_difference": -0.28, "mean_absolute_difference_as_percent_of_the_mean_size": 5.6, "mean_absolute_difference_in_changes_between_members_as_percent_of_their_mean_size": 8.8}, "r²SCAN+rVV10 against rev-vdW-DF2": {"on_each_member's_sign": {"agree": 2, "disagree": 0}, "on_each_pair's_order": {"agree": 1, "disagree": 0}, "mean_difference": -0.01, "mean_absolute_difference_as_percent_of_the_mean_size": 0.2, "mean_absolute_difference_in_changes_between_members_as_percent_of_their_mean_size": 0.0}}}]}